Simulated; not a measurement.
{"material": "amorphous Hf₂Ta₂O₉ on 4H-SiC", "family": "amorphous insulators on GaN and silicon carbide", "design": {"channel": "4H-SiC", "host": "Hf", "guest": "Ta", "share": 0.5, "nitrogen": 0}, "what": "one periodic stack of amorphous Hf₂Ta₂O₉ and 4H-SiC(0001), with two interfaces", "formula": "Hf14Ta14C120H24O75Si120", "method": "Quenched from the melt with the learned potential PET-MAD, and partly relaxed in r²SCAN with the channel's inner planes held. The barriers use this stack's line-up, HSE06 edges for the channel, and dielectric-dependent PBE0 edges for the vibrating glass. The channel is two mirrored halves, whose backs are capped with hydrogen and face each other across a gap.", "check_against_measurements": {"summary": "Barriers for holes were compared with 18 photoemission values from three groups, mostly of simple oxides on GaN. A change of insulator within one group's values was 0.63 eV off, against 1.03 eV for predicting no change, but among the metal oxides alone it was hardly better than predicting no change. Barriers for electrons failed the same check (1.6 eV off, no better than no change), and oxynitrides, the interface's own dipole and the other properties are unchecked.", "properties": {"barrier for holes": {"bar": "missed, with an error in a change of 0.63 eV, where 0.5 was allowed and predicting no change gives 1.03", "least_change_taken_as_resolved": "0.65 eV"}}, "failed": {"barrier for electrons": "an error in a change of 1.63 eV, against a bar of 0.50 and 1.60 for predicting no change"}}, "caveats": ["The hybrid's gaps of these glasses can miss those of real films by about 2 eV either way. Silica's is 9.9 eV against a measured 8.9 (Afanas'ev and Stesmans, 2000), and MgO's barriers on GaN are 2.3 eV for holes and 0.1 for electrons, against a measured 1.2 and 2.8 (Supardan and colleagues, 2019)."], "caution": "Some of these results are doubtful; see the notes after them.", "against_photoemission": "This very pair wasn't compared. In the check's Al₂Hf₂O₇ on 4H-SiC, the insulator's conduction edge over the channel's valence edge is 0.24 eV below one group's measured value, and the barrier for holes is 1.01 eV above one group's measured value. In the check's HfO₂ on 4H-SiC, the insulator's conduction edge over the channel's valence edge is 0.23 eV above one group's measured value, and the barrier for holes is 0.57 eV above one group's measured value. This design may miss by another amount.", "quench_ps": 13.8, "barriers_ev": {"electrons": 0.371, "holes": 2.367}, "r2scan_gap_at_one_k_point_ev": 2.413, "largest_force_left_ev_angstrom": 0.089, "structure_from_learned_potential": {"lattice_angstrom": [[9.228, 5.328, 0.0], [-9.228, 5.328, 0.0], [0.0, 0.0, 43.612]], "sites_fractional": [["Si", 0.9982, 0.4997, 0.6284], ["Si", 0.1666, 0.8347, 0.6292], ["Si", 0.0011, 0.0035, 0.6279], ["Si", 0.1696, 0.3369, 0.6289], ["Si", 0.3328, 0.6667, 0.6287], ["Si", 0.3328, 0.1685, 0.6278], ["Si", 0.4997, 0.5001, 0.6286], ["Si", 0.6668, 0.8401, 0.6299], ["Si", 0.4973, 0.9995, 0.63], ["Si", 0.6659, 0.334, 0.6276], ["Si", 0.8355, 0.6678, 0.6294], ["Si", 0.839, 0.1713, 0.6274], ["C", 0.1658, 0.6677, 0.6146], ["C", 0.3328, 0.0013, 0.6145], ["C", 0.1677, 0.1698, 0.6137], ["C", 0.3347, 0.5015, 0.6139], ["C", 0.499, 0.8349, 0.6146], ["C", 0.5004, 0.3341, 0.6138], ["C", 0.6675, 0.6703, 0.616], ["C", 0.834, 0.0017, 0.614], ["C", 0.6662, 0.1663, 0.6148], ["C", 0.8319, 0.4999, 0.6137], ["C", 0.0009, 0.8355, 0.6144], ["C", 0.0045, 0.3375, 0.6135], ["Si", 0.1664, 0.6668, 0.571], ["Si", 0.3331, 0.9999, 0.571], ["Si", 0.1668, 0.1673, 0.5706], ["Si", 0.3334, 0.5001, 0.5707], ["Si", 0.4999, 0.8337, 0.5711], ["Si", 0.5001, 0.3335, 0.5705], ["Si", 0.6667, 0.6676, 0.5715], ["Si", 0.8332, 0.9999, 0.5707], ["Si", 0.6662, 0.1663, 0.571], ["Si", 0.833, 0.4999, 0.5706], ["Si", 0.0002, 0.8336, 0.571], ["Si", 0.0012, 0.3343, 0.5706], ["C", 0.1667, 0.5, 0.5563], ["C", 0.3333, 0.8333, 0.5563], ["C", 0.1667, 1.0, 0.5563], ["C", 0.3333, 0.3333, 0.5563], ["C", 0.5, 0.6667, 0.5563], ["C", 0.5, 0.1667, 0.5563], ["C", 0.6667, 0.5, 0.5563], ["C", 0.8333, 0.8333, 0.5563], ["C", 0.6667, 1.0, 0.5563], ["C", 0.8333, 0.3333, 0.5563], ["C", 0.0, 0.6667, 0.5563], ["C", 0.0, 0.1667, 0.5563], ["Si", 0.1667, 0.5, 0.5129], ["Si", 0.3333, 0.8333, 0.5129], ["Si", 0.1667, 1.0, 0.5129], ["Si", 0.3333, 0.3333, 0.5129], ["Si", 0.5, 0.6667, 0.5129], ["Si", 0.5, 0.1667, 0.5129], ["Si", 0.6667, 0.5, 0.5129], ["Si", 0.8333, 0.8333, 0.5129], ["Si", 0.6667, 1.0, 0.5129], ["Si", 0.8333, 0.3333, 0.5129], ["Si", 0.0, 0.6667, 0.5129], ["Si", 0.0, 0.1667, 0.5129], ["C", 0.1667, 0.6667, 0.4984], ["C", 0.3333, 0.0, 0.4984], ["C", 0.1667, 0.1667, 0.4984], ["C", 0.3333, 0.5, 0.4984], ["C", 0.5, 0.8333, 0.4984], ["C", 0.5, 0.3333, 0.4984], ["C", 0.6667, 0.6667, 0.4984], ["C", 0.8333, 0.0, 0.4984], ["C", 0.6667, 0.1667, 0.4984], ["C", 0.8333, 0.5, 0.4984], ["C", 0.0, 0.8333, 0.4984], ["C", 0.0, 0.3333, 0.4984], ["Si", 0.1667, 0.6667, 0.4552], ["Si", 0.3333, 0.0, 0.4552], ["Si", 0.1667, 0.1667, 0.4552], ["Si", 0.3333, 0.5, 0.4552], ["Si", 0.5, 0.8333, 0.4552], ["Si", 0.5, 0.3333, 0.4552], ["Si", 0.6667, 0.6667, 0.4552], ["Si", 0.8333, 0.0, 0.4552], ["Si", 0.6667, 0.1667, 0.4552], ["Si", 0.8333, 0.5, 0.4552], ["Si", 0.0, 0.8333, 0.4552], ["Si", 0.0, 0.3333, 0.4552], ["C", 1.0, 0.5, 0.4409], ["C", 0.1667, 0.8333, 0.4409], ["C", 0.0, 0.0, 0.4409], ["C", 0.1667, 0.3333, 0.4409], ["C", 0.3333, 0.6667, 0.4409], ["C", 0.3333, 0.1667, 0.4409], ["C", 0.5, 0.5, 0.4409], ["C", 0.6667, 0.8333, 0.4409], ["C", 0.5, 1.0, 0.4409], ["C", 0.6667, 0.3333, 0.4409], ["C", 0.8333, 0.6667, 0.4409], ["C", 0.8333, 0.1667, 0.4409], ["Si", 1.0, 0.5, 0.3974], ["Si", 0.1667, 0.8333, 0.3974], ["Si", 0.0, 0.0, 0.3974], ["Si", 0.1667, 0.3333, 0.3974], ["Si", 0.3333, 0.6667, 0.3974], ["Si", 0.3333, 0.1667, 0.3974], ["Si", 0.5, 0.5, 0.3974], ["Si", 0.6667, 0.8333, 0.3974], ["Si", 0.5, 1.0, 0.3974], ["Si", 0.6667, 0.3333, 0.3974], ["Si", 0.8333, 0.6667, 0.3974], ["Si", 0.8333, 0.1667, 0.3974], ["C", 0.1667, 0.6667, 0.383], ["C", 0.3333, 0.0, 0.383], ["C", 0.1667, 0.1667, 0.383], ["C", 0.3333, 0.5, 0.383], ["C", 0.5, 0.8333, 0.383], ["C", 0.5, 0.3333, 0.383], ["C", 0.6667, 0.6667, 0.383], ["C", 0.8333, 0.0, 0.383], ["C", 0.6667, 0.1667, 0.383], ["C", 0.8333, 0.5, 0.383], ["C", 0.0, 0.8333, 0.383], ["C", 0.0, 0.3333, 0.383], ["H", 0.1667, 0.6667, 0.3584], ["H", 0.3333, 0.0, 0.3584], ["H", 0.1667, 0.1667, 0.3584], ["H", 0.3333, 0.5, 0.3584], ["H", 0.5, 0.8333, 0.3584], ["H", 0.5, 0.3333, 0.3584], ["H", 0.6667, 0.6667, 0.3584], ["H", 0.8333, 0.0, 0.3584], ["H", 0.6667, 0.1667, 0.3584], ["H", 0.8333, 0.5, 0.3584], ["H", 0.0, 0.8333, 0.3584], ["H", 0.0, 0.3333, 0.3584], ["Si", 0.998, 0.5027, 0.9978], ["Si", 0.169, 0.836, 0.999], ["Si", 0.0009, 0.0052, 0.0006], ["Si", 0.1674, 0.3431, 0.9983], ["Si", 0.3383, 0.6725, 0.0004], ["Si", 0.3333, 0.1694, 0.9984], ["Si", 0.4968, 0.5008, 0.001], ["Si", 0.6699, 0.8343, 0.0011], ["Si", 0.4992, 0.0002, 0.0005], ["Si", 0.6645, 0.3355, 0.9999], ["Si", 0.8317, 0.668, 0.0004], ["Si", 0.8327, 0.1672, 0.9998], ["C", 0.1669, 0.6684, 0.0129], ["C", 0.3326, 0.0027, 0.014], ["C", 0.1686, 0.1741, 0.0131], ["C", 0.3326, 0.504, 0.0146], ["C", 0.5033, 0.8364, 0.015], ["C", 0.4977, 0.334, 0.0146], ["C", 0.6654, 0.6662, 0.0151], ["C", 0.8341, 0.0025, 0.0148], ["C", 0.6661, 0.1682, 0.0138], ["C", 0.8339, 0.5017, 0.0139], ["C", 0.0017, 0.8361, 0.0139], ["C", 0.9992, 0.3371, 0.0134], ["Si", 0.1662, 0.6666, 0.0571], ["Si", 0.3329, 0.0007, 0.0574], ["Si", 0.1674, 0.1686, 0.0571], ["Si", 0.3328, 0.5003, 0.0578], ["Si", 0.5006, 0.8337, 0.058], ["Si", 0.4993, 0.3331, 0.0577], ["Si", 0.6664, 0.6663, 0.058], ["Si", 0.8335, 0.0006, 0.0579], ["Si", 0.6666, 0.167, 0.0574], ["Si", 0.8337, 0.5001, 0.0574], ["Si", 0.0006, 0.8338, 0.0574], ["Si", 0.0001, 0.3343, 0.0571], ["C", 0.1667, 0.5, 0.072], ["C", 0.3333, 0.8333, 0.072], ["C", 0.1667, 1.0, 0.072], ["C", 0.3333, 0.3333, 0.072], ["C", 0.5, 0.6667, 0.072], ["C", 0.5, 0.1667, 0.072], ["C", 0.6667, 0.5, 0.072], ["C", 0.8333, 0.8333, 0.072], ["C", 0.6667, 1.0, 0.072], ["C", 0.8333, 0.3333, 0.072], ["C", 0.0, 0.6667, 0.072], ["C", 0.0, 0.1667, 0.072], ["Si", 0.1667, 0.5, 0.1155], ["Si", 0.3333, 0.8333, 0.1155], ["Si", 0.1667, 1.0, 0.1155], ["Si", 0.3333, 0.3333, 0.1155], ["Si", 0.5, 0.6667, 0.1155], ["Si", 0.5, 0.1667, 0.1155], ["Si", 0.6667, 0.5, 0.1155], ["Si", 0.8333, 0.8333, 0.1155], ["Si", 0.6667, 1.0, 0.1155], ["Si", 0.8333, 0.3333, 0.1155], ["Si", 0.0, 0.6667, 0.1155], ["Si", 0.0, 0.1667, 0.1155], ["C", 0.1667, 0.6667, 0.1299], ["C", 0.3333, 0.0, 0.1299], ["C", 0.1667, 0.1667, 0.1299], ["C", 0.3333, 0.5, 0.1299], ["C", 0.5, 0.8333, 0.1299], ["C", 0.5, 0.3333, 0.1299], ["C", 0.6667, 0.6667, 0.1299], ["C", 0.8333, 0.0, 0.1299], ["C", 0.6667, 0.1667, 0.1299], ["C", 0.8333, 0.5, 0.1299], ["C", 0.0, 0.8333, 0.1299], ["C", 0.0, 0.3333, 0.1299], ["Si", 0.1667, 0.6667, 0.1732], ["Si", 0.3333, 0.0, 0.1732], ["Si", 0.1667, 0.1667, 0.1732], ["Si", 0.3333, 0.5, 0.1732], ["Si", 0.5, 0.8333, 0.1732], ["Si", 0.5, 0.3333, 0.1732], ["Si", 0.6667, 0.6667, 0.1732], ["Si", 0.8333, 0.0, 0.1732], ["Si", 0.6667, 0.1667, 0.1732], ["Si", 0.8333, 0.5, 0.1732], ["Si", 0.0, 0.8333, 0.1732], ["Si", 0.0, 0.3333, 0.1732], ["C", 1.0, 0.5, 0.1875], ["C", 0.1667, 0.8333, 0.1875], ["C", 0.0, 0.0, 0.1875], ["C", 0.1667, 0.3333, 0.1875], ["C", 0.3333, 0.6667, 0.1875], ["C", 0.3333, 0.1667, 0.1875], ["C", 0.5, 0.5, 0.1875], ["C", 0.6667, 0.8333, 0.1875], ["C", 0.5, 1.0, 0.1875], ["C", 0.6667, 0.3333, 0.1875], ["C", 0.8333, 0.6667, 0.1875], ["C", 0.8333, 0.1667, 0.1875], ["Si", 1.0, 0.5, 0.2309], ["Si", 0.1667, 0.8333, 0.2309], ["Si", 0.0, 0.0, 0.2309], ["Si", 0.1667, 0.3333, 0.2309], ["Si", 0.3333, 0.6667, 0.2309], ["Si", 0.3333, 0.1667, 0.2309], ["Si", 0.5, 0.5, 0.2309], ["Si", 0.6667, 0.8333, 0.2309], ["Si", 0.5, 1.0, 0.2309], ["Si", 0.6667, 0.3333, 0.2309], ["Si", 0.8333, 0.6667, 0.2309], ["Si", 0.8333, 0.1667, 0.2309], ["C", 0.1667, 0.6667, 0.2454], ["C", 0.3333, 0.0, 0.2454], ["C", 0.1667, 0.1667, 0.2454], ["C", 0.3333, 0.5, 0.2454], ["C", 0.5, 0.8333, 0.2454], ["C", 0.5, 0.3333, 0.2454], ["C", 0.6667, 0.6667, 0.2454], ["C", 0.8333, 0.0, 0.2454], ["C", 0.6667, 0.1667, 0.2454], ["C", 0.8333, 0.5, 0.2454], ["C", 0.0, 0.8333, 0.2454], ["C", 0.0, 0.3333, 0.2454], ["H", 0.1667, 0.6667, 0.2699], ["H", 0.3333, 0.0, 0.2699], ["H", 0.1667, 0.1667, 0.2699], ["H", 0.3333, 0.5, 0.2699], ["H", 0.5, 0.8333, 0.2699], ["H", 0.5, 0.3333, 0.2699], ["H", 0.6667, 0.6667, 0.2699], ["H", 0.8333, 0.0, 0.2699], ["H", 0.6667, 0.1667, 0.2699], ["H", 0.8333, 0.5, 0.2699], ["H", 0.0, 0.8333, 0.2699], ["H", 0.0, 0.3333, 0.2699], ["O", 0.8964, 0.4674, 0.7204], ["O", 0.1787, 0.8412, 0.9606], ["Ta", 0.3828, 0.8596, 0.9287], ["O", 0.2758, 0.9365, 0.9057], ["Hf", 0.8063, 0.3001, 0.6935], ["Hf", 0.9546, 0.313, 0.9311], ["O", 0.6853, 0.829, 0.9639], ["Hf", 0.4252, 0.1113, 0.7914], ["O", 0.8325, 0.3734, 0.9113], ["O", 0.8374, 0.5002, 0.8095], ["O", 0.1046, 0.1935, 0.8373], ["Ta", 0.1458, 0.1559, 0.6949], ["O", 0.2814, 0.1829, 0.7891], ["O", 0.8395, 0.1691, 0.9624], ["O", 0.9987, 0.4215, 0.8403], ["O", 0.8568, 0.1911, 0.664], ["O", 0.1088, 0.6533, 0.7881], ["O", 0.7085, 0.2136, 0.847], ["O", 0.7152, 0.1119, 0.7155], ["O", 0.6589, 0.3306, 0.6669], ["Ta", 0.255, 0.7244, 0.7604], ["O", 0.4788, 0.4921, 0.9633], ["O", 0.5444, 0.3513, 0.8127], ["O", 0.1324, 0.933, 0.8439], ["O", 0.5343, 0.6695, 0.7137], ["O", 0.1814, 0.3383, 0.6671], ["O", 0.0486, 0.1951, 0.7256], ["O", 0.913, 0.192, 0.8874], ["O", 0.5201, 0.5778, 0.8243], ["Hf", 0.709, 0.0038, 0.8756], ["O", 0.8907, 0.7384, 0.7242], ["O", 0.1563, 0.0914, 0.8968], ["Hf", 0.9881, 0.6551, 0.6976], ["O", 0.5047, 0.2136, 0.8967], ["O", 0.8262, 0.6683, 0.9633], ["O", 0.9824, 0.4927, 0.6659], ["O", 0.6298, 0.4842, 0.7216], ["O", 0.9888, 0.6296, 0.8806], ["Ta", 0.7077, 0.6879, 0.7355], ["O", 0.6689, 0.8665, 0.6671], ["O", 0.9367, 0.7978, 0.9165], ["O", 0.1687, 0.8322, 0.6672], ["O", 0.2434, 0.569, 0.7339], ["O", 0.5446, 0.963, 0.9052], ["O", 0.3344, 0.1698, 0.9601], ["O", 0.4839, 0.9931, 0.6675], ["O", 0.8515, 0.6659, 0.666], ["O", 0.4263, 0.0776, 0.8379], ["O", 0.4836, 0.9805, 0.9635], ["O", 0.6955, 0.6397, 0.777], ["Hf", 0.3277, 0.9577, 0.7015], ["O", 0.5463, 0.8421, 0.85], ["O", 0.0079, 0.0116, 0.9633], ["Ta", 0.6989, 0.572, 0.8176], ["O", 0.1699, 0.7693, 0.7236], ["O", 0.4901, 0.48, 0.6659], ["Ta", 0.333, 0.5269, 0.9295], ["O", 0.988, 0.9992, 0.7865], ["Ta", 0.3965, 0.6856, 0.8315], ["Hf", 0.8097, 0.2963, 0.8047], ["O", 0.4425, 0.8674, 0.7224], ["Hf", 0.5055, 0.3417, 0.9338], ["O", 0.3664, 0.3867, 0.9121], ["Hf", 0.345, 0.3591, 0.8185], ["Ta", 0.2775, 0.058, 0.8713], ["O", 0.3301, 0.655, 0.6659], ["Hf", 0.0927, 0.2133, 0.7705], ["O", 0.3526, 0.6832, 0.9627], ["O", 0.5281, 0.6657, 0.9167], ["Hf", 0.8912, 0.5758, 0.922], ["O", 0.6861, 0.5403, 0.9174], ["O", 0.4008, 0.7268, 0.7901], ["O", 0.8745, 0.7499, 0.8291], ["O", 0.3019, 0.6789, 0.9093], ["O", 0.2428, 0.7129, 0.8428], ["O", 0.3324, 0.1732, 0.6659], ["O", 0.3671, 0.258, 0.8575], ["Ta", 0.9749, 0.968, 0.827], ["O", 0.8241, 0.9905, 0.839], ["Ta", 0.7214, 0.7425, 0.9295], ["Ta", 0.5784, 0.2842, 0.857], ["O", 0.9883, 0.5005, 0.9591], ["Hf", 0.0321, 0.6412, 0.8372], ["Ta", 0.6257, 0.9151, 0.707], ["O", 0.332, 0.336, 0.7132], ["Ta", 0.5015, 0.3362, 0.6966], ["O", 0.2416, 0.4009, 0.7864], ["O", 0.9351, 0.2398, 0.785], ["O", 0.1892, 0.0324, 0.7151], ["O", 0.7697, 0.8943, 0.9012], ["O", 0.6849, 0.485, 0.8592], ["O", 0.6513, 0.3393, 0.963], ["Hf", 0.1126, 0.9614, 0.9337], ["O", 0.6324, 0.1913, 0.7817], ["O", 0.2777, 0.4763, 0.8488], ["O", 0.1417, 0.4157, 0.9033], ["O", 0.169, 0.3743, 0.9605], ["Hf", 0.3334, 0.53, 0.6991], ["O", 0.7441, 0.8863, 0.7349], ["Ta", 0.0809, 0.3328, 0.8627], ["O", 0.478, 0.1713, 0.7161], ["O", 0.33, 0.9302, 0.7699], ["O", 0.0139, 0.0243, 0.6654]]}, "structure_after_r2scan": {"lattice_angstrom": [[9.228, 5.328, 0.0], [-9.228, 5.328, 0.0], [0.0, 0.0, 43.612]], "sites_fractional": [["Si", 0.998, 0.4975, 0.6281], ["Si", 0.1664, 0.8323, 0.629], ["Si", 0.0008, 0.0011, 0.6277], ["Si", 0.169, 0.3342, 0.6287], ["Si", 0.3328, 0.6644, 0.6286], ["Si", 0.3324, 0.1662, 0.6275], ["Si", 0.4998, 0.498, 0.6285], ["Si", 0.6668, 0.8381, 0.6297], ["Si", 0.4969, 0.9973, 0.6297], ["Si", 0.6662, 0.332, 0.6274], ["Si", 0.8355, 0.6659, 0.6294], ["Si", 0.8387, 0.1693, 0.6273], ["C", 0.1659, 0.6657, 0.6146], ["C", 0.3324, 0.9993, 0.6144], ["C", 0.1673, 0.1676, 0.6136], ["C", 0.3347, 0.4995, 0.6139], ["C", 0.499, 0.8329, 0.6146], ["C", 0.5004, 0.3323, 0.6138], ["C", 0.6674, 0.6685, 0.6161], ["C", 0.8339, 0.9999, 0.614], ["C", 0.6661, 0.1646, 0.6147], ["C", 0.8318, 0.4982, 0.6137], ["C", 0.0007, 0.8337, 0.6145], ["C", 0.0042, 0.3355, 0.6134], ["Si", 0.1664, 0.6664, 0.571], ["Si", 0.3329, 0.9996, 0.5709], ["Si", 0.1667, 0.167, 0.5705], ["Si", 0.3334, 0.4998, 0.5707], ["Si", 0.4998, 0.8332, 0.5711], ["Si", 0.5001, 0.3331, 0.5705], ["Si", 0.6668, 0.6673, 0.5716], ["Si", 0.8332, 0.9996, 0.5707], ["Si", 0.6662, 0.166, 0.571], ["Si", 0.8329, 0.4996, 0.5706], ["Si", 0.0002, 0.8333, 0.571], ["Si", 0.0013, 0.3341, 0.5705], ["C", 0.1667, 0.5, 0.5563], ["C", 0.3333, 0.8333, 0.5563], ["C", 0.1667, 1.0, 0.5563], ["C", 0.3333, 0.3333, 0.5563], ["C", 0.5, 0.6667, 0.5563], ["C", 0.5, 0.1667, 0.5563], ["C", 0.6667, 0.5, 0.5563], ["C", 0.8333, 0.8333, 0.5563], ["C", 0.6667, 1.0, 0.5563], ["C", 0.8333, 0.3333, 0.5563], ["C", 0.0, 0.6667, 0.5563], ["C", 0.0, 0.1667, 0.5563], ["Si", 0.1667, 0.5, 0.5129], ["Si", 0.3333, 0.8333, 0.5129], ["Si", 0.1667, 1.0, 0.5129], ["Si", 0.3333, 0.3333, 0.5129], ["Si", 0.5, 0.6667, 0.5129], ["Si", 0.5, 0.1667, 0.5129], ["Si", 0.6667, 0.5, 0.5129], ["Si", 0.8333, 0.8333, 0.5129], ["Si", 0.6667, 1.0, 0.5129], ["Si", 0.8333, 0.3333, 0.5129], ["Si", 0.0, 0.6667, 0.5129], ["Si", 0.0, 0.1667, 0.5129], ["C", 0.1667, 0.6667, 0.4984], ["C", 0.3333, 0.0, 0.4984], ["C", 0.1667, 0.1667, 0.4984], ["C", 0.3333, 0.5, 0.4984], ["C", 0.5, 0.8333, 0.4984], ["C", 0.5, 0.3333, 0.4984], ["C", 0.6667, 0.6667, 0.4984], ["C", 0.8333, 0.0, 0.4984], ["C", 0.6667, 0.1667, 0.4984], ["C", 0.8333, 0.5, 0.4984], ["C", 0.0, 0.8333, 0.4984], ["C", 0.0, 0.3333, 0.4984], ["Si", 0.1667, 0.6667, 0.4552], ["Si", 0.3333, 0.0, 0.4552], ["Si", 0.1667, 0.1667, 0.4552], ["Si", 0.3333, 0.5, 0.4552], ["Si", 0.5, 0.8333, 0.4552], ["Si", 0.5, 0.3333, 0.4552], ["Si", 0.6667, 0.6667, 0.4552], ["Si", 0.8333, 0.0, 0.4552], ["Si", 0.6667, 0.1667, 0.4552], ["Si", 0.8333, 0.5, 0.4552], ["Si", 0.0, 0.8333, 0.4552], ["Si", 0.0, 0.3333, 0.4552], ["C", 1.0, 0.5, 0.4409], ["C", 0.1667, 0.8333, 0.4409], ["C", 0.0, 0.0, 0.4409], ["C", 0.1667, 0.3333, 0.4409], ["C", 0.3333, 0.6667, 0.4409], ["C", 0.3333, 0.1667, 0.4409], ["C", 0.5, 0.5, 0.4409], ["C", 0.6667, 0.8333, 0.4409], ["C", 0.5, 1.0, 0.4409], ["C", 0.6667, 0.3333, 0.4409], ["C", 0.8333, 0.6667, 0.4409], ["C", 0.8333, 0.1667, 0.4409], ["Si", 1.0, 0.5, 0.3974], ["Si", 0.1667, 0.8333, 0.3974], ["Si", 0.0, 0.0, 0.3974], ["Si", 0.1667, 0.3333, 0.3974], ["Si", 0.3333, 0.6667, 0.3974], ["Si", 0.3333, 0.1667, 0.3974], ["Si", 0.5, 0.5, 0.3974], ["Si", 0.6667, 0.8333, 0.3974], ["Si", 0.5, 1.0, 0.3974], ["Si", 0.6667, 0.3333, 0.3974], ["Si", 0.8333, 0.6667, 0.3974], ["Si", 0.8333, 0.1667, 0.3974], ["C", 0.1667, 0.6667, 0.383], ["C", 0.3333, 0.0, 0.383], ["C", 0.1667, 0.1667, 0.383], ["C", 0.3333, 0.5, 0.383], ["C", 0.5, 0.8333, 0.383], ["C", 0.5, 0.3333, 0.383], ["C", 0.6667, 0.6667, 0.383], ["C", 0.8333, 0.0, 0.383], ["C", 0.6667, 0.1667, 0.383], ["C", 0.8333, 0.5, 0.383], ["C", 0.0, 0.8333, 0.383], ["C", 0.0, 0.3333, 0.383], ["H", 0.1667, 0.6667, 0.3584], ["H", 0.3333, 0.0, 0.3584], ["H", 0.1667, 0.1667, 0.3584], ["H", 0.3333, 0.5, 0.3584], ["H", 0.5, 0.8333, 0.3584], ["H", 0.5, 0.3333, 0.3584], ["H", 0.6667, 0.6667, 0.3584], ["H", 0.8333, 0.0, 0.3584], ["H", 0.6667, 0.1667, 0.3584], ["H", 0.8333, 0.5, 0.3584], ["H", 0.0, 0.8333, 0.3584], ["H", 0.0, 0.3333, 0.3584], ["Si", 0.9969, 0.4993, 0.9979], ["Si", 0.1674, 0.8324, 0.9995], ["Si", 0.9996, 0.0019, 0.0005], ["Si", 0.1665, 0.3397, 0.9987], ["Si", 0.3375, 0.6696, 0.0007], ["Si", 0.3322, 0.1658, 0.9987], ["Si", 0.4954, 0.4972, 0.0011], ["Si", 0.6687, 0.8314, 0.001], ["Si", 0.4979, 0.9972, 0.0003], ["Si", 0.6639, 0.333, 0.0], ["Si", 0.8302, 0.665, 0.0006], ["Si", 0.8315, 0.1642, 0.9999], ["C", 0.166, 0.6652, 0.013], ["C", 0.3318, 0.9998, 0.0141], ["C", 0.1674, 0.1709, 0.0131], ["C", 0.3319, 0.5013, 0.0148], ["C", 0.5027, 0.8342, 0.0149], ["C", 0.4971, 0.3313, 0.0146], ["C", 0.6639, 0.6634, 0.0151], ["C", 0.8331, 0.9997, 0.0147], ["C", 0.6651, 0.1656, 0.0136], ["C", 0.8331, 0.4994, 0.0139], ["C", 0.0001, 0.8333, 0.0139], ["C", 0.9982, 0.3342, 0.0134], ["Si", 0.166, 0.666, 0.0572], ["Si", 0.3329, 0.0002, 0.0575], ["Si", 0.1672, 0.168, 0.0571], ["Si", 0.3328, 0.5, 0.0579], ["Si", 0.5007, 0.8335, 0.0579], ["Si", 0.4991, 0.3326, 0.0577], ["Si", 0.666, 0.6657, 0.058], ["Si", 0.8333, 1.0, 0.0578], ["Si", 0.6662, 0.1664, 0.0573], ["Si", 0.8336, 0.4997, 0.0574], ["Si", 0.0003, 0.8333, 0.0575], ["Si", 0.9998, 0.3338, 0.0572], ["C", 0.1667, 0.5, 0.072], ["C", 0.3333, 0.8333, 0.072], ["C", 0.1667, 1.0, 0.072], ["C", 0.3333, 0.3333, 0.072], ["C", 0.5, 0.6667, 0.072], ["C", 0.5, 0.1667, 0.072], ["C", 0.6667, 0.5, 0.072], ["C", 0.8333, 0.8333, 0.072], ["C", 0.6667, 1.0, 0.072], ["C", 0.8333, 0.3333, 0.072], ["C", 0.0, 0.6667, 0.072], ["C", 0.0, 0.1667, 0.072], ["Si", 0.1667, 0.5, 0.1155], ["Si", 0.3333, 0.8333, 0.1155], ["Si", 0.1667, 1.0, 0.1155], ["Si", 0.3333, 0.3333, 0.1155], ["Si", 0.5, 0.6667, 0.1155], ["Si", 0.5, 0.1667, 0.1155], ["Si", 0.6667, 0.5, 0.1155], ["Si", 0.8333, 0.8333, 0.1155], ["Si", 0.6667, 1.0, 0.1155], ["Si", 0.8333, 0.3333, 0.1155], ["Si", 0.0, 0.6667, 0.1155], ["Si", 0.0, 0.1667, 0.1155], ["C", 0.1667, 0.6667, 0.1299], ["C", 0.3333, 0.0, 0.1299], ["C", 0.1667, 0.1667, 0.1299], ["C", 0.3333, 0.5, 0.1299], ["C", 0.5, 0.8333, 0.1299], ["C", 0.5, 0.3333, 0.1299], ["C", 0.6667, 0.6667, 0.1299], ["C", 0.8333, 0.0, 0.1299], ["C", 0.6667, 0.1667, 0.1299], ["C", 0.8333, 0.5, 0.1299], ["C", 0.0, 0.8333, 0.1299], ["C", 0.0, 0.3333, 0.1299], ["Si", 0.1667, 0.6667, 0.1732], ["Si", 0.3333, 0.0, 0.1732], ["Si", 0.1667, 0.1667, 0.1732], ["Si", 0.3333, 0.5, 0.1732], ["Si", 0.5, 0.8333, 0.1732], ["Si", 0.5, 0.3333, 0.1732], ["Si", 0.6667, 0.6667, 0.1732], ["Si", 0.8333, 0.0, 0.1732], ["Si", 0.6667, 0.1667, 0.1732], ["Si", 0.8333, 0.5, 0.1732], ["Si", 0.0, 0.8333, 0.1732], ["Si", 0.0, 0.3333, 0.1732], ["C", 1.0, 0.5, 0.1875], ["C", 0.1667, 0.8333, 0.1875], ["C", 0.0, 0.0, 0.1875], ["C", 0.1667, 0.3333, 0.1875], ["C", 0.3333, 0.6667, 0.1875], ["C", 0.3333, 0.1667, 0.1875], ["C", 0.5, 0.5, 0.1875], ["C", 0.6667, 0.8333, 0.1875], ["C", 0.5, 1.0, 0.1875], ["C", 0.6667, 0.3333, 0.1875], ["C", 0.8333, 0.6667, 0.1875], ["C", 0.8333, 0.1667, 0.1875], ["Si", 1.0, 0.5, 0.2309], ["Si", 0.1667, 0.8333, 0.2309], ["Si", 0.0, 0.0, 0.2309], ["Si", 0.1667, 0.3333, 0.2309], ["Si", 0.3333, 0.6667, 0.2309], ["Si", 0.3333, 0.1667, 0.2309], ["Si", 0.5, 0.5, 0.2309], ["Si", 0.6667, 0.8333, 0.2309], ["Si", 0.5, 1.0, 0.2309], ["Si", 0.6667, 0.3333, 0.2309], ["Si", 0.8333, 0.6667, 0.2309], ["Si", 0.8333, 0.1667, 0.2309], ["C", 0.1667, 0.6667, 0.2454], ["C", 0.3333, 0.0, 0.2454], ["C", 0.1667, 0.1667, 0.2454], ["C", 0.3333, 0.5, 0.2454], ["C", 0.5, 0.8333, 0.2454], ["C", 0.5, 0.3333, 0.2454], ["C", 0.6667, 0.6667, 0.2454], ["C", 0.8333, 0.0, 0.2454], ["C", 0.6667, 0.1667, 0.2454], ["C", 0.8333, 0.5, 0.2454], ["C", 0.0, 0.8333, 0.2454], ["C", 0.0, 0.3333, 0.2454], ["H", 0.1667, 0.6667, 0.2699], ["H", 0.3333, 0.0, 0.2699], ["H", 0.1667, 0.1667, 0.2699], ["H", 0.3333, 0.5, 0.2699], ["H", 0.5, 0.8333, 0.2699], ["H", 0.5, 0.3333, 0.2699], ["H", 0.6667, 0.6667, 0.2699], ["H", 0.8333, 0.0, 0.2699], ["H", 0.6667, 0.1667, 0.2699], ["H", 0.8333, 0.5, 0.2699], ["H", 0.0, 0.8333, 0.2699], ["H", 0.0, 0.3333, 0.2699], ["O", 0.8957, 0.4624, 0.7202], ["O", 0.1746, 0.8338, 0.9611], ["Ta", 0.381, 0.8468, 0.9295], ["O", 0.2751, 0.9247, 0.9063], ["Hf", 0.8064, 0.2947, 0.6934], ["Hf", 0.9499, 0.3036, 0.9309], ["O", 0.6831, 0.8231, 0.9638], ["Hf", 0.4222, 0.0943, 0.7922], ["O", 0.8255, 0.3619, 0.9114], ["O", 0.8307, 0.4764, 0.8097], ["O", 0.1003, 0.1731, 0.8381], ["Ta", 0.1465, 0.1496, 0.6946], ["O", 0.2776, 0.1643, 0.7895], ["O", 0.8378, 0.1639, 0.9626], ["O", 0.9942, 0.4001, 0.8406], ["O", 0.8565, 0.1873, 0.6639], ["O", 0.1018, 0.6312, 0.7875], ["O", 0.7042, 0.1925, 0.8476], ["O", 0.7152, 0.1052, 0.7153], ["O", 0.6588, 0.3263, 0.6668], ["Ta", 0.2489, 0.708, 0.7602], ["O", 0.4754, 0.4837, 0.9634], ["O", 0.5411, 0.3342, 0.8125], ["O", 0.1292, 0.9192, 0.8451], ["O", 0.5365, 0.6643, 0.7133], ["O", 0.1814, 0.3334, 0.667], ["O", 0.0477, 0.184, 0.7258], ["O", 0.9076, 0.1778, 0.888], ["O", 0.5174, 0.5608, 0.8243], ["Hf", 0.7051, 0.9882, 0.8753], ["O", 0.8912, 0.7329, 0.7242], ["O", 0.1575, 0.0836, 0.8973], ["Hf", 0.9881, 0.65, 0.6971], ["O", 0.5029, 0.2019, 0.8974], ["O", 0.8219, 0.6618, 0.9633], ["O", 0.9824, 0.4887, 0.6658], ["O", 0.6296, 0.4777, 0.7214], ["O", 0.9847, 0.6129, 0.8807], ["Ta", 0.7089, 0.6809, 0.7357], ["O", 0.6688, 0.8632, 0.6672], ["O", 0.938, 0.7875, 0.9166], ["O", 0.1679, 0.8276, 0.6671], ["O", 0.244, 0.5588, 0.7333], ["O", 0.5424, 0.9449, 0.9056], ["O", 0.3326, 0.1637, 0.9603], ["O", 0.4821, 0.9895, 0.6672], ["O", 0.8506, 0.6612, 0.666], ["O", 0.4231, 0.0614, 0.8384], ["O", 0.4805, 0.9761, 0.9632], ["O", 0.6956, 0.625, 0.777], ["Hf", 0.3285, 0.9502, 0.701], ["O", 0.5408, 0.8263, 0.8498], ["O", 0.0062, 0.0049, 0.9631], ["Ta", 0.6955, 0.5528, 0.817], ["O", 0.1696, 0.7611, 0.7236], ["O", 0.4893, 0.4761, 0.666], ["Ta", 0.3294, 0.5156, 0.9298], ["O", 0.9866, 0.9771, 0.7869], ["Ta", 0.3934, 0.6678, 0.8312], ["Hf", 0.8063, 0.2733, 0.8052], ["O", 0.4428, 0.8611, 0.7223], ["Hf", 0.5028, 0.3325, 0.9341], ["O", 0.3652, 0.3787, 0.9117], ["Hf", 0.3418, 0.3423, 0.8185], ["Ta", 0.2758, 0.045, 0.8722], ["O", 0.3307, 0.6515, 0.6659], ["Hf", 0.0896, 0.1912, 0.7706], ["O", 0.3534, 0.6786, 0.9629], ["O", 0.5253, 0.6568, 0.9175], ["Hf", 0.8864, 0.5649, 0.9225], ["O", 0.6823, 0.5318, 0.9172], ["O", 0.3947, 0.7078, 0.79], ["O", 0.8719, 0.7292, 0.8292], ["O", 0.2956, 0.6647, 0.9096], ["O", 0.236, 0.6905, 0.8423], ["O", 0.3316, 0.1707, 0.6658], ["O", 0.3678, 0.2446, 0.8577], ["Ta", 0.9706, 0.9468, 0.8274], ["O", 0.8195, 0.9697, 0.8393], ["Ta", 0.7192, 0.733, 0.9299], ["Ta", 0.5767, 0.2681, 0.8575], ["O", 0.9866, 0.4943, 0.959], ["Hf", 0.0258, 0.6172, 0.8376], ["Ta", 0.6262, 0.9077, 0.7073], ["O", 0.332, 0.3289, 0.713], ["Ta", 0.5018, 0.3301, 0.6962], ["O", 0.2362, 0.3803, 0.7865], ["O", 0.9312, 0.2141, 0.7862], ["O", 0.1901, 0.0257, 0.7148], ["O", 0.7691, 0.8814, 0.9009], ["O", 0.6828, 0.4682, 0.8594], ["O", 0.6515, 0.3364, 0.9631], ["Hf", 0.111, 0.9531, 0.9342], ["O", 0.6289, 0.1708, 0.7826], ["O", 0.2731, 0.4581, 0.8486], ["O", 0.1379, 0.4005, 0.9035], ["O", 0.1689, 0.3699, 0.9608], ["Hf", 0.3366, 0.5242, 0.698], ["O", 0.7426, 0.8785, 0.736], ["Ta", 0.0783, 0.3133, 0.8633], ["O", 0.4791, 0.1654, 0.7157], ["O", 0.3256, 0.9119, 0.7715], ["O", 0.0132, 0.0195, 0.6653]]}, "definitions": "The barrier for holes is the channel's valence edge less the insulator's, and that for electrons is the insulator's conduction edge less the channel's. By our own rule, the glass's valence edge passes over one filled level for every 20 anions, which in oxides usually puts it 0.2 to 0.7 eV under the highest, and with nitrogen can put it further. Its conduction edge passes over up to as many empty levels that are spread over fewer than ten atoms.", "notes_on_the_results": {"known_limit": "Against 12 measured cases on GaN and SiC, ten of this method's conduction edges were within about 0.8 eV, as often high as low. MgO's was about 3 eV too low, and that of an oxide of Al and Ti 1.5 eV too high. So a change in the barrier for electrons between insulators was no better than predicting none. "}, "run_times": ["r²SCAN and HSE06 on the channel's crystal (8 atoms): 8 s on 16 vCPUs (Intel Xeon).", "melt, quench and vibrations of the glass with PET-MAD, 6 runs (104 atoms): 1,534 to 1,599 s each on 4 vCPUs (AMD EPYC).", "r²SCAN relaxation of the glass in the DFT code, 6 runs (104 atoms): 231 to 659 s each on 16 vCPUs (AMD EPYC, Intel Xeon).", "levels of the glass in the DFT code, once with HSE06 and twice with dielectric-dependent PBE0, 6 runs (104 atoms): 315 to 992 s each on 16 vCPUs (AMD EPYC, Intel Xeon).", "melt and quench of the insulator on the channel with PET-MAD, 10 runs (271 atoms): 1,010 to 1,576 s each on 16 vCPUs (AMD EPYC).", "r²SCAN relaxation of the stack in the DFT code, 10 runs (367 atoms): 183 to 629 s each on 16 vCPUs (AMD EPYC, Intel Xeon)."]}